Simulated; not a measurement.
{"formula": "Zr6InAl", "space_group": "Pm-3", "property": "orbital make-up of the electronic states", "method": {"name": "r²SCAN, with Löwdin's projections of the states", "program": "our DFT code", "known_error": "In our tests on 61 crystals, our DFT code and VASP agreed within 0.05 eV on a centre and 1 point on a share nine times in ten, but another choice of orbitals often changes a share by 10 to 60% of itself, and typically moves a centre by 0.1 eV, or by 0.3 for an early metal's d and 0.7 for a metal's p."}, "notes": ["Our DFT code projects the states on free atoms' orbitals, made orthogonal by Löwdin's method, and our own script averages over energy, so counts and shares are approximate.", "A shell's centre is the mean energy of the middle 80% of its filled states, over all its element's atoms, and its marks are the means around their 10% and 90% points. Its count includes its share of the bonds, so a formally empty shell has one too.", "Energies are from the Fermi level, and states are counted down to −17 eV. A shell may have gaps between its marks, so its centre is a mean and needn't be a level. Weight in a distant band can pull a mark far out, and the centre too.", "Densities of states are of both spins, and are converged to about 5%, except beside narrow peaks and in dips. Those at the Fermi level are averaged over about 0.1 eV, so beside a steep edge they take in its tail.", "The rest of the states lies in shells that aren't named, such as most elements' outer s, or in no orbital, as between the atoms. Most metals' empty p shells aren't projected on, so their neighbours' counts and shares take in part of that weight.", "These states are calculated without spin–orbit coupling, which would split In 5p."], "values": {"filled_shells": {"Zr 4d": {"electrons_per_atom": 3.1, "centre_eV": -1.47, "lower_mark_eV": -3.5, "upper_mark_eV": -0.4}, "In 5s": {"electrons_per_atom": 1.1, "centre_eV": -6.39, "lower_mark_eV": -7.1, "upper_mark_eV": -4.3}, "In 5p": {"electrons_per_atom": 2.5, "centre_eV": -2.33, "lower_mark_eV": -3.7, "upper_mark_eV": -0.9}, "Al 3p": {"electrons_per_atom": 2.5, "centre_eV": -2.18, "lower_mark_eV": -3.7, "upper_mark_eV": -0.9}}, "states_at_the_fermi_level_per_eV_per_atom": 1.13, "mean_states_per_eV_per_atom_in_ranges_from_the_fermi_level": {"−1.5 to 0 eV": 1.07, "−0.3 to 0 eV": 0.55, "0 to 0.3 eV": 1.51, "0 to 1.5 eV": 0.94}, "shares_at_the_fermi_level_percent": {"Zr 4d": 83, "In 5p": 4, "Al 3p": 4, "the rest": 9}, "states_at_the_fermi_level_per_eV_per_atom_of_its_element": {"Zr 4d": 1.25, "In 5s": 0.031, "In 5p": 0.37, "Al 3p": 0.33}}, "structure": {"cell": {"a": 5.595}, "sites": [["Zr", "6f", 0.2526, 0, 0.5], ["In", "1a", 0, 0, 0], ["Al", "1b", 0.5, 0.5, 0.5]], "relaxed_in": "r²SCAN", "starting_structure": "a calculated one from the Alexandria database"}, "ground_state": {"method": "r²SCAN", "program": "our DFT code", "energy_above_hull_meV_per_atom": 37, "magnetic_order": "none"}, "notes_on_the_results": {"notes": ["Within 1.5 eV of the Fermi level the density of states, per eV and atom and averaged over about 0.1 eV, is highest (1.73) at +0.55 eV. It stays above half of that from −0.08 to +0.78 eV. Within 1.5 eV of the Fermi level it is lowest (0.27) at +1.15 eV.", "The remaining notes are on the crystal's structure and ground state.", "The crystal lies 37 meV per atom above another structure of this formula, one from Alexandria in space group P4/mmm."]}, "run_times": {"this_property": ["Our DFT code, r²SCAN single point with density of states (8 atoms, 7×7×7 k-mesh, 12×12×12 k-mesh for the density of states): 26 s on 4 vCPUs (AMD EPYC)."]}}